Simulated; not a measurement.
{"subject": "A step of wet etching: the Zr–O bond of Zr(OSiH₃)₂(OH)–OSiH₃, attacked in water by HF₂⁻, with 3 further water molecules", "context": "The cluster is a free molecule that stands for one site of a silicate of Zr, with no lattice to hold it. A metal starts with at most four neighbours here, fewer than it has in many solids, and so may react far more easily than its film. Its levels include its uptake of water, which is taken to be fast, so they aren't like for like with a nonmetal's. It can take up only the case's own few waters, which it shares with any second metal, so it may still have too few. The etchant is met in buffered and dilute HF. Clusters and etchants are crossed systematically, so this needn't be a workable etch, and one step's rate isn't a film's etch rate.", "cluster_smiles": "[OH][Zr:1]([O][SiH3])([O][SiH3])[O:2][SiH3]", "etchant_smiles": "[F-:3].F", "numbered_atoms": "1 is the centre, 2 leaves it, and 3 or an atom like it attacks. Protons on N, O, S and halogens are free to move, so the names are of the starting forms.", "total_charge": -1, "method": {"search": "A learned potential (OrbMol-v2), with a correction for the solvent that we fitted to DFT, searched at random for the complexes, intermediates and saddles, with protons passing directly or by way of the other molecules. It kept only paths on which the named etchant breaks the named bond, though a water may bind the centre too, and which leave the cluster's other bonds whole. So an attack by another of the molecules, on another bond or on a capping group may be faster. It also left out structures with a further bridge to a metal, which can be much lower. Most of that search ran on a quicker network that we taught to copy the potential, which then refined the lowest. A second search tried more of the waters on each metal, and other ways of sharing them and their protons, at the minima and saddles of the likelier paths, and a third did so again at those that then seemed to decide the barrier. DFT converged those that seemed clearly lower, and ωB97M-V chose among them. B3LYP-D4 binds each of a metal's ligands about 10 kJ/mol more weakly than ωB97M-V. That, and its liking for H₃O⁺, were then allowed for in choosing those forms, the paths and the side wells. All structures are closed shells, so no path by way of radicals, or of the solid's own electrons and holes, was searched.", "structures_and_vibrations": "B3LYP-D4 in PySCF, in a C-PCM continuum of water with SMD's radii (but at least 2 Å for metals), then converged the lowest candidates, followed each saddle downhill to both its ends by relaxations in short steps, and gave the vibrations, by differences of its forces. Its basis is def2-SVP on H to F, and def2-TZVP on heavier atoms without the main groups' f functions, with diffuse functions on N, chalcogens and halogens. Every structure, vibration and energy here is from DFT or beyond. ", "energies": "Final energies are single points by PySCF, in the def2-TZVPD basis with density fitting, in SMD's continuum of water at 25 °C, with SMD18's radii for Br and I and at least 2 Å for each metal. Elements past Kr have def2's scalar-relativistic core potentials, and there is no other relativity, no spin–orbit coupling and no counterpoise correction. The second continuum is C-PCM, with 1.2 times the van der Waals radii (1.32 Å for H, and at least 2.4 Å for metals) and no surface tensions. The values in a vacuum are on the same structures. There most ions with two or more negative charges don't bind their last electrons, which only the basis holds in. CCSD(T) is a composite estimate of its basis limit in a vacuum, with ωB97M-V's solvation energy added: Hartree–Fock in quadruple zeta, MP2's correlation extrapolated from triple and quadruple zeta (both by PySCF), and Psi4's DLPNO-CCSD(T) less its local MP2 in triple zeta, with its normal cut-offs, but for a tight one on pairs and looser ones on triples. The bases are jun-cc-pV(n+d)Z for H, B to F and Al to Cl, cc-pwCVnZ for the d block, and aug-cc-pwCVnZ less its highest diffuse shell for the heavier p block, with core potentials from Cu on. The d block's outer cores and the heavier p block's d shells are correlated, and other cores are frozen. On 14 small reactions of ours, the local approximation was 0.014 eV (0.6% of their mean size) from canonical CCSD(T) on average, and at most 0.04 eV (3%), and bound every complex a little too weakly.", "charges_and_bond_orders": "Charges, Wiberg's bond orders (both in intrinsic atomic orbitals) and frontier levels are ωB97M-V's in SMD. Atoms are numbered by their lines in that point's own structure, and angles are in degrees.", "free_energies": "A free energy adds to each method's energy the zero-point and thermal terms of a rigid rotor and harmonic oscillator, with Grimme's free-rotor entropy for soft modes, at 1 mol/L. Each state is the lowest arrangement that was found for it, with no symmetry number or entropy of conformers, so values are for one bond. Changes of conformer and of hydrogen bonds, the moves of protons away from an intermediate's centre or within the reactants' and products' complexes, and a metal's uptake of water are all taken to be fast.", "barriers_and_rates": "The barrier is the largest rise in free energy along the path, from the separate reactants, their complex, or any intermediate that is reached before that rise's top. B3LYP-D4, with estimated thermal terms, judges which minima off the path are so reached. But where such a minimum seemed deep enough to raise the barrier, and its way in lay within about 30 kJ/mol of that top, ωB97M-V at 25 °C settles it for all methods. Every method's barrier is along the path that is lowest by ωB97M-V, which needn't be its own lowest. Rates are Eyring's, with no tunnelling or recrossing. The continuum is that of pure water at 25 °C at every temperature, which is a rough stand-in for a hot or concentrated bath, and its own entropy is counted in the energy. Bringing molecules together costs a gas's entropy here, so a barrier from the separate reactants probably grows too fast with temperature, by roughly 15 kJ/mol in 100 K, and these rates give no reliable activation energy."}, "known_errors": "These calculations missed their check against measurements, in every method. On 31 measured rates of molecules in water, ωB97M-V's barriers are 13 kJ/mol (17%) off on average, which is over a hundredfold in rate. It orders 49 of 53 clearly different pairs of molecules' rates rightly, but its differences are about as far off as the measured ones are large. Against 19 etch rates of Si, Ge and their compounds, each taken as one site's barrier, it's 27 kJ/mol (30%) off, and orders only 16 of 21 clear pairs rightly, so it doesn't predict selectivities. Its 22 activation energies are 30 kJ/mol (51%) too low on average. No molecule tested an oxidation, fluoride's attack on Si, or any bond of Si or Ge but Si–O, and nothing tested HfO₂, ZrO₂, a low-k film or any III–V compound but AlN. For metals, ωB97M-V's barriers are 15 kJ/mol (29%) too low on average for eight exchanges on dissolved Al and Ga. Against nine etch rates of metals' oxides they are 44 (54%) too low, and order only 8 of 14 clear pairs rightly. In our own tests, three new searches in place of the one, with an earlier and less thorough way of following them up, moved 102 barriers by 4 kJ/mol (6%) on average, 13 of them by over 10, and by at most 26. Converging and vibrating the structures again in a triple-zeta basis on every atom moved 21 smaller cases' barriers by 1.2 kJ/mol (1.4%) on average, and by at most 4. The forces leave out the grid's response. Adding it, on a finer grid, moved 34 structures' free energies by 0.3 kJ/mol on average (0.4% of a typical barrier), and by at most 3.", "separate_reactants": {"about": "The zero of every level is the cluster alone at 1 mol/L, and the etchant together with its waters at 1 mol/L, each in the continuum. Its metal has taken up no more water there, so the other levels include any that it then binds. The etchant's waters are arranged as in a further search, for forms with fewer hydrogen bonds, whose softer vibrations lower the free energy. ", "cluster": {"centre": "Zr2", "centre's_charge": 1.85, "centre's_neighbours": [{"atoms": "Zr2–O7", "group": "O(Si), which leaves", "length_ang": 1.971, "bond_order": 0.85, "charge": -0.94, "hydrogen_bonds_accepted": 0}, {"atoms": "Zr2–O1", "group": "OH", "length_ang": 1.984, "bond_order": 0.89, "charge": -0.85, "hydrogen_bonds_accepted": 0, "angle_from_the_leaving_atom": 111}, {"atoms": "Zr2–O3", "group": "O(Si)", "length_ang": 1.972, "bond_order": 0.85, "charge": -0.94, "hydrogen_bonds_accepted": 0, "angle_from_the_leaving_atom": 108}, {"atoms": "Zr2–O5", "group": "O(Si)", "length_ang": 1.974, "bond_order": 0.86, "charge": -0.93, "hydrogen_bonds_accepted": 0, "angle_from_the_leaving_atom": 110}], "highest_filled_eV": -10.666, "lowest_empty_eV": 0.577, "imaginary_modes_counted_as_real_per_cm": ["10i"]}, "etchant_with_its_waters": {"molecules": "HF₂⁻ + 3 H₂O", "highest_filled_eV": -11.33, "imaginary_modes_counted_as_real_per_cm": ["52i"]}}, "mechanism": "binding first: the metal takes a new group, beside its waters or in place of one, and the bond breaks afterwards", "lowest_path_found": [{"point": "the reactants' complex", "molecules": "Si₃ZrH₁₅O₆⁺ + 2 F⁻ + H₂O", "free_energy_at_25_C_kJ_per_mol": {"ωB97M-V": -26.0, "PBE0-D3(BJ)": -16.8, "r²SCAN-D4": -36.0, "LC-ωPBE-D3(BJ)": -21.3, "ωB97M-V in C-PCM": -42.6}, "energy_without_thermal_terms_by_ωB97M-V_kJ_per_mol": -129.9, "centre": "Zr2", "centre's_charge": 1.74, "centre's_neighbours": [{"atoms": "Zr2–O7", "group": "O(Si), which leaves", "length_ang": 1.99, "bond_order": 0.84, "charge": -0.92, "hydrogen_bonds_accepted": 0}, {"atoms": "Zr2–O1", "group": "OH₂", "length_ang": 2.283, "bond_order": 0.34, "charge": -0.74, "hydrogen_bonds_accepted": 0, "angle_from_the_leaving_atom": 165}, {"atoms": "Zr2–O3", "group": "O(Si)", "length_ang": 1.99, "bond_order": 0.84, "charge": -0.92, "hydrogen_bonds_accepted": 0, "angle_from_the_leaving_atom": 101}, {"atoms": "Zr2–O5", "group": "O(Si)", "length_ang": 1.992, "bond_order": 0.83, "charge": -0.92, "hydrogen_bonds_accepted": 0, "angle_from_the_leaving_atom": 102}, {"atoms": "Zr2–O11", "group": "OH₂", "length_ang": 2.276, "bond_order": 0.35, "charge": -0.75, "hydrogen_bonds_accepted": 0, "angle_from_the_leaving_atom": 88}, {"atoms": "Zr2–O13", "group": "OH₂", "length_ang": 2.285, "bond_order": 0.34, "charge": -0.73, "hydrogen_bonds_accepted": 0, "angle_from_the_leaving_atom": 87}]}, {"point": "saddle 1", "what": "Between the two ends of its descents, Zr2–F10 forms and Zr2–O13 breaks.", "unstable_mode_per_cm": "114i", "that_mode_mostly_changes": ["Zr2–F10", "Zr2–O13"], "free_energy_at_25_C_kJ_per_mol": {"ωB97M-V": 20.9, "PBE0-D3(BJ)": 39.2, "r²SCAN-D4": 12.5, "LC-ωPBE-D3(BJ)": 33.0, "ωB97M-V in C-PCM": -5.1}, "energy_without_thermal_terms_by_ωB97M-V_kJ_per_mol": -95.7, "centre": "Zr2", "centre's_charge": 1.75, "centre's_neighbours": [{"atoms": "Zr2–O7", "group": "O(Si), which leaves", "length_ang": 2.001, "bond_order": 0.82, "charge": -0.93, "hydrogen_bonds_accepted": 0}, {"atoms": "Zr2–O1", "group": "OH₂", "length_ang": 2.429, "bond_order": 0.27, "charge": -0.74, "hydrogen_bonds_accepted": 0, "angle_from_the_leaving_atom": 154}, {"atoms": "Zr2–O3", "group": "O(Si)", "length_ang": 2.0, "bond_order": 0.83, "charge": -0.92, "hydrogen_bonds_accepted": 0, "angle_from_the_leaving_atom": 89}, {"atoms": "Zr2–O5", "group": "O(Si)", "length_ang": 1.989, "bond_order": 0.85, "charge": -0.92, "hydrogen_bonds_accepted": 0, "angle_from_the_leaving_atom": 101}, {"atoms": "Zr2–F10", "group": "F", "length_ang": 2.67, "bond_order": 0.17, "charge": -0.7, "hydrogen_bonds_accepted": 2, "angle_from_the_leaving_atom": 73}, {"atoms": "Zr2–O11", "group": "OH₂", "length_ang": 2.291, "bond_order": 0.36, "charge": -0.75, "hydrogen_bonds_accepted": 0, "angle_from_the_leaving_atom": 88}, {"atoms": "Zr2–O13", "group": "OH₂", "length_ang": 2.5, "bond_order": 0.24, "charge": -0.77, "hydrogen_bonds_accepted": 0, "angle_from_the_leaving_atom": 131}]}, {"point": "intermediate 1", "what": "an intermediate with the bond whole, and a new group other than water on the metal", "molecules": "Si₃ZrH₁₃O₅F + F⁻ + 2 H₂O", "free_energy_at_25_C_kJ_per_mol": {"ωB97M-V": -64.8, "PBE0-D3(BJ)": -51.5, "r²SCAN-D4": -68.7, "LC-ωPBE-D3(BJ)": -60.6, "ωB97M-V in C-PCM": -88.0}, "energy_without_thermal_terms_by_ωB97M-V_kJ_per_mol": -161.7, "centre": "Zr2", "centre's_charge": 1.73, "centre's_neighbours": [{"atoms": "Zr2–O7", "group": "O(Si), which leaves", "length_ang": 2.008, "bond_order": 0.79, "charge": -0.94, "hydrogen_bonds_accepted": 0}, {"atoms": "Zr2–O1", "group": "OH₂", "length_ang": 2.306, "bond_order": 0.31, "charge": -0.73, "hydrogen_bonds_accepted": 0, "angle_from_the_leaving_atom": 89}, {"atoms": "Zr2–O3", "group": "O(Si)", "length_ang": 2.023, "bond_order": 0.73, "charge": -0.97, "hydrogen_bonds_accepted": 0, "angle_from_the_leaving_atom": 96}, {"atoms": "Zr2–O5", "group": "O(Si)", "length_ang": 2.012, "bond_order": 0.78, "charge": -0.94, "hydrogen_bonds_accepted": 0, "angle_from_the_leaving_atom": 99}, {"atoms": "Zr2–F10", "group": "F", "length_ang": 2.026, "bond_order": 0.61, "charge": -0.61, "hydrogen_bonds_accepted": 0, "angle_from_the_leaving_atom": 95}, {"atoms": "Zr2–O11", "group": "OH₂", "length_ang": 2.278, "bond_order": 0.34, "charge": -0.74, "hydrogen_bonds_accepted": 0, "angle_from_the_leaving_atom": 172}]}, {"point": "saddle 2", "what": "Between the two ends of its descents, Zr2–F10 forms and Zr2–O11 breaks.", "unstable_mode_per_cm": "117i", "that_mode_mostly_changes": ["Zr2–F10", "Zr2–O11"], "free_energy_at_25_C_kJ_per_mol": {"ωB97M-V": -24.1, "PBE0-D3(BJ)": -2.3, "r²SCAN-D4": -28.7, "LC-ωPBE-D3(BJ)": -11.6, "ωB97M-V in C-PCM": -51.8}, "energy_without_thermal_terms_by_ωB97M-V_kJ_per_mol": -133.4, "centre": "Zr2", "centre's_charge": 1.74, "centre's_neighbours": [{"atoms": "Zr2–O7", "group": "O(Si), which leaves", "length_ang": 2.039, "bond_order": 0.72, "charge": -0.97, "hydrogen_bonds_accepted": 0}, {"atoms": "Zr2–O1", "group": "OH₂", "length_ang": 2.386, "bond_order": 0.27, "charge": -0.74, "hydrogen_bonds_accepted": 0, "angle_from_the_leaving_atom": 83}, {"atoms": "Zr2–O3", "group": "O(Si)", "length_ang": 2.023, "bond_order": 0.74, "charge": -0.96, "hydrogen_bonds_accepted": 0, "angle_from_the_leaving_atom": 157}, {"atoms": "Zr2–O5", "group": "O(Si)", "length_ang": 2.013, "bond_order": 0.8, "charge": -0.93, "hydrogen_bonds_accepted": 0, "angle_from_the_leaving_atom": 102}, {"atoms": "Zr2–F9", "group": "F", "length_ang": 2.001, "bond_order": 0.67, "charge": -0.59, "hydrogen_bonds_accepted": 0, "angle_from_the_leaving_atom": 95}, {"atoms": "Zr2–F10", "group": "F", "length_ang": 2.65, "bond_order": 0.16, "charge": -0.69, "hydrogen_bonds_accepted": 2, "angle_from_the_leaving_atom": 78}, {"atoms": "Zr2–O11", "group": "OH₂", "length_ang": 2.539, "bond_order": 0.2, "charge": -0.76, "hydrogen_bonds_accepted": 0, "angle_from_the_leaving_atom": 84}]}, {"point": "intermediate 2", "what": "an intermediate with the bond whole, and a new group other than water on the metal", "molecules": "Si₃ZrH₁₁O₄F₂⁻ + 3 H₂O", "free_energy_at_25_C_kJ_per_mol": {"ωB97M-V": -91.7, "PBE0-D3(BJ)": -75.2, "r²SCAN-D4": -93.7, "LC-ωPBE-D3(BJ)": -85.1, "ωB97M-V in C-PCM": -121.1}, "energy_without_thermal_terms_by_ωB97M-V_kJ_per_mol": -194.6, "centre": "Zr2", "centre's_charge": 1.75, "centre's_neighbours": [{"atoms": "Zr2–O7", "group": "O(Si), which leaves", "length_ang": 2.022, "bond_order": 0.76, "charge": -0.95, "hydrogen_bonds_accepted": 0}, {"atoms": "Zr2–O1", "group": "OH₂", "length_ang": 2.296, "bond_order": 0.33, "charge": -0.74, "hydrogen_bonds_accepted": 0, "angle_from_the_leaving_atom": 178}, {"atoms": "Zr2–O3", "group": "O(Si)", "length_ang": 2.019, "bond_order": 0.75, "charge": -0.96, "hydrogen_bonds_accepted": 0, "angle_from_the_leaving_atom": 96}, {"atoms": "Zr2–O5", "group": "O(Si)", "length_ang": 2.099, "bond_order": 0.57, "charge": -0.99, "hydrogen_bonds_accepted": 1, "angle_from_the_leaving_atom": 91}, {"atoms": "Zr2–F9", "group": "F", "length_ang": 2.075, "bond_order": 0.51, "charge": -0.61, "hydrogen_bonds_accepted": 1, "angle_from_the_leaving_atom": 96}, {"atoms": "Zr2–F10", "group": "F", "length_ang": 2.028, "bond_order": 0.62, "charge": -0.61, "hydrogen_bonds_accepted": 0, "angle_from_the_leaving_atom": 94}]}, {"point": "saddle 3", "what": "Between the two ends of its descents, H28 moves from O12 to O7.", "unstable_mode_per_cm": "487i", "that_mode_mostly_changes": ["O7–H28", "O12–H28"], "free_energy_at_25_C_kJ_per_mol": {"ωB97M-V": -53.4, "PBE0-D3(BJ)": -43.4, "r²SCAN-D4": -65.6, "LC-ωPBE-D3(BJ)": -50.5, "ωB97M-V in C-PCM": -84.1}, "energy_without_thermal_terms_by_ωB97M-V_kJ_per_mol": -149.9, "centre": "Zr2", "centre's_charge": 1.74, "centre's_neighbours": [{"atoms": "Zr2–O7", "group": "O(Si), which leaves", "length_ang": 2.219, "bond_order": 0.39, "charge": -0.94, "hydrogen_bonds_accepted": 1}, {"atoms": "Zr2–O1", "group": "OH", "length_ang": 2.112, "bond_order": 0.6, "charge": -0.88, "hydrogen_bonds_accepted": 1, "angle_from_the_leaving_atom": 87}, {"atoms": "Zr2–O3", "group": "O(Si)", "length_ang": 2.034, "bond_order": 0.71, "charge": -0.97, "hydrogen_bonds_accepted": 0, "angle_from_the_leaving_atom": 86}, {"atoms": "Zr2–O5", "group": "O(Si)", "length_ang": 2.06, "bond_order": 0.67, "charge": -0.98, "hydrogen_bonds_accepted": 0, "angle_from_the_leaving_atom": 86}, {"atoms": "Zr2–F9", "group": "F", "length_ang": 2.068, "bond_order": 0.53, "charge": -0.6, "hydrogen_bonds_accepted": 1, "angle_from_the_leaving_atom": 90}, {"atoms": "Zr2–F10", "group": "F", "length_ang": 2.016, "bond_order": 0.64, "charge": -0.6, "hydrogen_bonds_accepted": 0, "angle_from_the_leaving_atom": 178}], "other_changing_bonds": [{"atoms": "O7–H28", "length_ang": 1.246, "bond_order": 0.37}, {"atoms": "O12–H28", "length_ang": 1.172, "bond_order": 0.46}]}, {"point": "intermediate 3", "what": "an intermediate with the bond whole, and a new group other than water on the metal", "molecules": "Si₃ZrH₁₁O₄F₂⁻ + 3 H₂O", "free_energy_at_25_C_kJ_per_mol": {"ωB97M-V": -65.9, "PBE0-D3(BJ)": -49.8, "r²SCAN-D4": -68.7, "LC-ωPBE-D3(BJ)": -59.8, "ωB97M-V in C-PCM": -93.1}, "energy_without_thermal_terms_by_ωB97M-V_kJ_per_mol": -163.6, "centre": "Zr2", "centre's_charge": 1.74, "centre's_neighbours": [{"atoms": "Zr2–O7", "group": "OH(Si), which leaves", "length_ang": 2.327, "bond_order": 0.28, "charge": -0.87, "hydrogen_bonds_accepted": 0}, {"atoms": "Zr2–O1", "group": "OH", "length_ang": 2.011, "bond_order": 0.84, "charge": -0.86, "hydrogen_bonds_accepted": 0, "angle_from_the_leaving_atom": 176}, {"atoms": "Zr2–O3", "group": "O(Si)", "length_ang": 2.041, "bond_order": 0.69, "charge": -0.97, "hydrogen_bonds_accepted": 0, "angle_from_the_leaving_atom": 81}, {"atoms": "Zr2–O5", "group": "O(Si)", "length_ang": 2.041, "bond_order": 0.69, "charge": -0.98, "hydrogen_bonds_accepted": 0, "angle_from_the_leaving_atom": 84}, {"atoms": "Zr2–F9", "group": "F", "length_ang": 2.066, "bond_order": 0.53, "charge": -0.6, "hydrogen_bonds_accepted": 1, "angle_from_the_leaving_atom": 89}, {"atoms": "Zr2–F10", "group": "F", "length_ang": 2.068, "bond_order": 0.52, "charge": -0.6, "hydrogen_bonds_accepted": 1, "angle_from_the_leaving_atom": 81}]}, {"point": "saddle 4", "what": "Between the two ends of its descents, Zr2–O7 breaks.", "unstable_mode_per_cm": "82i", "that_mode_mostly_changes": ["Zr2–O7"], "free_energy_at_25_C_kJ_per_mol": {"ωB97M-V": -32.5, "PBE0-D3(BJ)": -22.0, "r²SCAN-D4": -37.5, "LC-ωPBE-D3(BJ)": -26.6, "ωB97M-V in C-PCM": -51.0}, "energy_without_thermal_terms_by_ωB97M-V_kJ_per_mol": -129.5, "centre": "Zr2", "centre's_charge": 1.81, "centre's_neighbours": [{"atoms": "Zr2–O7", "group": "OH(Si), which leaves", "length_ang": 3.296, "bond_order": 0.04, "charge": -0.89, "hydrogen_bonds_accepted": 1}, {"atoms": "Zr2–O1", "group": "OH", "length_ang": 2.061, "bond_order": 0.69, "charge": -0.87, "hydrogen_bonds_accepted": 1, "angle_from_the_leaving_atom": 72}, {"atoms": "Zr2–O3", "group": "O(Si)", "length_ang": 2.018, "bond_order": 0.73, "charge": -0.96, "hydrogen_bonds_accepted": 0, "angle_from_the_leaving_atom": 69}, {"atoms": "Zr2–O5", "group": "O(Si)", "length_ang": 1.974, "bond_order": 0.87, "charge": -0.92, "hydrogen_bonds_accepted": 0, "angle_from_the_leaving_atom": 173}, {"atoms": "Zr2–F9", "group": "F", "length_ang": 2.041, "bond_order": 0.56, "charge": -0.6, "hydrogen_bonds_accepted": 1, "angle_from_the_leaving_atom": 91}, {"atoms": "Zr2–F10", "group": "F", "length_ang": 2.037, "bond_order": 0.58, "charge": -0.58, "hydrogen_bonds_accepted": 1, "angle_from_the_leaving_atom": 78}]}, {"point": "the products' complex", "molecules": "Si₂ZrH₉O₄F₂⁻ + SiH₄O + 2 H₂O", "free_energy_at_25_C_kJ_per_mol": {"ωB97M-V": -63.8, "PBE0-D3(BJ)": -46.9, "r²SCAN-D4": -66.3, "LC-ωPBE-D3(BJ)": -57.3, "ωB97M-V in C-PCM": -92.5}, "energy_without_thermal_terms_by_ωB97M-V_kJ_per_mol": -164.1, "centre": "Zr2", "centre's_charge": 1.75, "centre's_neighbours": [{"atoms": "Zr2–O7", "group": "OH(Si), which leaves", "length_ang": 3.921, "bond_order": 0, "charge": -0.9, "hydrogen_bonds_accepted": 1}, {"atoms": "Zr2–O1", "group": "OH", "length_ang": 2.02, "bond_order": 0.82, "charge": -0.88, "hydrogen_bonds_accepted": 0}, {"atoms": "Zr2–O3", "group": "O(Si)", "length_ang": 2.021, "bond_order": 0.74, "charge": -0.96, "hydrogen_bonds_accepted": 0}, {"atoms": "Zr2–O5", "group": "O(Si)", "length_ang": 2.106, "bond_order": 0.56, "charge": -0.98, "hydrogen_bonds_accepted": 1}, {"atoms": "Zr2–F9", "group": "F", "length_ang": 2.024, "bond_order": 0.62, "charge": -0.61, "hydrogen_bonds_accepted": 0}, {"atoms": "Zr2–F10", "group": "F", "length_ang": 2.077, "bond_order": 0.5, "charge": -0.61, "hydrogen_bonds_accepted": 1}, {"atoms": "Zr2–O11", "group": "OH₂", "length_ang": 2.314, "bond_order": 0.31, "charge": -0.74, "hydrogen_bonds_accepted": 0}]}], "barrier": {"at_25_C_kJ_per_mol": {"ωB97M-V": 59.3, "PBE0-D3(BJ)": 56.0, "r²SCAN-D4": 56.2, "LC-ωPBE-D3(BJ)": 58.5, "ωB97M-V in C-PCM": 70.1}, "range_over_the_methods_kJ_per_mol": 14.1, "that_range_as_percent_of_ωB97M-V's_barrier": 24, "by_ωB97M-V_it_runs": "from intermediate 2 to saddle 4", "its_parts_by_ωB97M-V_kJ_per_mol": {"energy_in_a_vacuum": 54.3, "the_continuum": 10.8, "zero_point_energy": -4.1, "thermal_enthalpy": -1.1, "minus_T_times_entropy": -0.6}, "the_same_rise_by_the_structures'_B3LYP-D4_kJ_per_mol": 57.6}, "rates": [{"celsius": 25, "barrier_by_ωB97M-V_kJ_per_mol": 59.3, "log10_of_the_rate_per_second_with_1_mol_per_L_of_etchant": {"ωB97M-V": 2.4, "PBE0-D3(BJ)": 3.0, "r²SCAN-D4": 2.9, "LC-ωPBE-D3(BJ)": 2.5, "ωB97M-V in C-PCM": 0.5}}, {"celsius": 80, "barrier_by_ωB97M-V_kJ_per_mol": 59.2, "log10_of_the_rate_per_second_with_1_mol_per_L_of_etchant": {"ωB97M-V": 4.1, "PBE0-D3(BJ)": 4.4, "r²SCAN-D4": 4.6, "LC-ωPBE-D3(BJ)": 4.2, "ωB97M-V in C-PCM": 2.5}}], "another_path": {"mechanism": "binding first: the metal takes a new group, beside its waters or in place of one, and the bond breaks afterwards", "points": ["the reactants' complex", "saddle 1", "intermediate 1", "saddle 2", "intermediate 2", {"point": "saddle 5", "what": "Between the two ends of its descents, Zr2–O1 forms and Zr2–O7 breaks.", "unstable_mode_per_cm": "70i", "that_mode_mostly_changes": ["Zr2–O7"], "free_energy_at_25_C_kJ_per_mol": {"ωB97M-V": -12.5, "PBE0-D3(BJ)": 6.5, "r²SCAN-D4": -19.8, "LC-ωPBE-D3(BJ)": -1.6, "ωB97M-V in C-PCM": -42.9}, "energy_without_thermal_terms_by_ωB97M-V_kJ_per_mol": -124.8, "centre": "Zr2", "centre's_charge": 1.77, "centre's_neighbours": [{"atoms": "Zr2–O7", "group": "O(Si), which leaves", "length_ang": 2.705, "bond_order": 0.17, "charge": -1.05, "hydrogen_bonds_accepted": 3}, {"atoms": "Zr2–O1", "group": "OH₂", "length_ang": 2.416, "bond_order": 0.25, "charge": -0.74, "hydrogen_bonds_accepted": 0, "angle_from_the_leaving_atom": 60}, {"atoms": "Zr2–O3", "group": "O(Si)", "length_ang": 2.017, "bond_order": 0.79, "charge": -0.94, "hydrogen_bonds_accepted": 0, "angle_from_the_leaving_atom": 139}, {"atoms": "Zr2–O5", "group": "O(Si)", "length_ang": 2.007, "bond_order": 0.77, "charge": -0.95, "hydrogen_bonds_accepted": 0, "angle_from_the_leaving_atom": 80}, {"atoms": "Zr2–F9", "group": "F", "length_ang": 2.001, "bond_order": 0.67, "charge": -0.58, "hydrogen_bonds_accepted": 0, "angle_from_the_leaving_atom": 135}, {"atoms": "Zr2–F10", "group": "F", "length_ang": 2.033, "bond_order": 0.58, "charge": -0.59, "hydrogen_bonds_accepted": 1, "angle_from_the_leaving_atom": 82}, {"atoms": "Zr2–O13", "group": "OH₂", "length_ang": 2.348, "bond_order": 0.29, "charge": -0.74, "hydrogen_bonds_accepted": 0, "angle_from_the_leaving_atom": 61}]}, "the products' complex"], "barrier_at_25_C_kJ_per_mol": {"ωB97M-V": 79.2, "PBE0-D3(BJ)": 81.8, "r²SCAN-D4": 73.9, "LC-ωPBE-D3(BJ)": 83.5, "ωB97M-V in C-PCM": 78.2}}, "net_reaction": {"about": "That bond's reaction with the neutral reagent, between separate molecules in the continuum with no explicit water, each at 1 mol/L but for water, which is pure. Against eight measured equilibria, ωB97M-V's net reactions are 28 kJ/mol (109%) too favourable for the four in which HF replaces a borate's OH, and 6 (47%) off on average for the rest. Against the NBS tables (Wagman et al., J. Phys. Chem. Ref. Data 11, Suppl. 2, 1982), ωB97M-V in SMD hydrates a lone HF 14 kJ/mol (43%) too weakly, and a water 4 kJ/mol (16%) too strongly, which by itself makes the side with HF too high.", "smiles": "F + [OH][Zr]([O][SiH3])([O][SiH3])[O][SiH3] >> O[SiH3] + [OH][Zr]([F])([O][SiH3])[O][SiH3]", "free_energy_at_25_C_kJ_per_mol": {"ωB97M-V": -35.4, "PBE0-D3(BJ)": -33.3, "r²SCAN-D4": -37.4, "LC-ωPBE-D3(BJ)": -36.5, "CCSD(T)": -30.8, "ωB97M-V in C-PCM": -28.8}, "energy_without_thermal_terms_by_ωB97M-V_kJ_per_mol": -33.1}, "other_saddles_or_held_points": {"about": "These are the structures' own B3LYP-D4 energies, with no thermal terms, above the reactants' complex. None is on the paths above.", "list": [{"between": ["intermediate 2", "an intermediate with the bond whole, and a new group other than water on the metal"], "is_a_saddle": true, "energy_kJ_per_mol": -8.8, "changing_bonds_ang": ["O–H 1.33", "O–H 1.42", "O–H 1.11", "O–H 1.07"]}, {"between": ["intermediate 1", "an intermediate with the bond whole, and a new group other than water on the metal"], "is_a_saddle": true, "energy_kJ_per_mol": 8.0, "changing_bonds_ang": ["O–H 1.20", "O–H 1.22"]}, {"between": ["the products' complex", "an intermediate with the bond whole, and a new group other than water on the metal"], "is_a_saddle": true, "energy_kJ_per_mol": 39.4, "changing_bonds_ang": ["Zr–O 3.38"]}, {"between": ["intermediate 3", "intermediate 1"], "is_a_saddle": true, "energy_kJ_per_mol": 39.8, "changing_bonds_ang": ["Zr–F 2.98", "F–H 1.02", "O–H 1.39"]}, {"between": ["intermediate 1", "an intermediate with the bond whole, and a new group other than water on the metal"], "is_a_saddle": true, "energy_kJ_per_mol": 39.8, "changing_bonds_ang": ["Zr–F 3.10", "F–H 1.06", "O–H 1.31"]}, {"between": ["intermediate 3", "an intermediate with the bond whole, and a new group other than water on the metal"], "is_a_saddle": true, "energy_kJ_per_mol": 40.1, "changing_bonds_ang": ["Zr–O 2.50", "Zr–F 2.60"]}, {"between": ["the reactants' complex", "an intermediate with the bond whole, and a new group other than water on the metal"], "is_a_saddle": true, "energy_kJ_per_mol": 82.1, "changing_bonds_ang": ["Zr–F 2.79", "O–H 1.36", "F–H 1.04"]}]}, "starts_in_the_search": 8561, "doubts": ["Some of these results are doubtful; see the notes after them."], "series": ["M(OSiH₃)₂(OH)–OSiH₃, in which what changes is the element M", "Zr(OSiH₃)₂(OH)–OSiH₃ with each etchant"], "structures_ang": {"the separate cluster": ["O -0.177 1.186 2.701", "Zr -0.096 0.355 0.902", "O -0.462 1.687 -0.505", "Si -0.640 2.580 -1.862", "O -1.450 -1.080 0.839", "Si -2.496 -2.246 0.376", "O 1.692 -0.404 0.566", "Si 3.131 -1.044 0.136", "H 0.309 1.961 3.020", "H -0.768 4.020 -1.515", "H 0.538 2.410 -2.753", "H -1.858 2.160 -2.602", "H -1.784 -3.538 0.197", "H -3.550 -2.425 1.408", "H -3.148 -1.882 -0.909", "H 2.962 -2.459 -0.288", "H 4.076 -1.004 1.283", "H 3.722 -0.279 -0.993"], "the reactants' complex": ["O -0.399 1.350 1.379", "Zr -0.470 0.075 -0.514", "O -0.263 1.770 -1.536", "Si 0.212 3.290 -1.887", "O -2.445 -0.039 -0.280", "Si -3.883 -0.380 0.408", "O -0.152 -1.278 -1.938", "Si 0.478 -2.580 -2.688", "F 2.128 -2.045 1.247", "F 2.005 1.886 1.691", "O 1.775 0.094 -0.137", "O 2.596 -0.263 3.224", "O -0.309 -1.629 1.000", "H 0.556 1.642 1.609", "H 1.682 3.345 -2.110", "H -0.467 3.768 -3.120", "H -0.125 4.219 -0.775", "H -3.695 -0.956 1.766", "H -4.635 -1.363 -0.417", "H -4.708 0.852 0.533", "H 0.187 -3.823 -1.923", "H 1.954 -2.451 -2.821", "H -0.104 -2.722 -4.048", "H -0.738 -1.503 1.860", "H 2.060 -0.749 0.325", "H 2.013 0.828 0.505", "H -0.778 0.963 2.183", "H 2.454 -0.970 2.552", "H 2.409 0.567 2.728", "H 0.663 -1.896 1.185"], "saddle 1": ["O 1.178 1.581 1.926", "Zr 0.161 0.316 0.118", "O -0.531 2.182 -0.085", "Si -1.308 3.495 -0.659", "O 1.580 0.424 -1.271", "Si 2.820 0.330 -2.330", "O -1.382 -0.347 -0.969", "Si -2.155 -1.376 -1.974", "F 0.955 -0.256 3.697", "F 0.494 -2.318 -0.162", "O -0.935 -0.443 1.982", "O -1.363 -3.033 1.431", "O 1.962 -0.930 1.323", "H 0.663 2.381 2.109", "H -2.565 3.108 -1.356", "H -1.659 4.419 0.452", "H -0.450 4.232 -1.626", "H 3.303 1.692 -2.682", "H 3.955 -0.435 -1.750", "H 2.387 -0.350 -3.580", "H -1.238 -1.913 -3.014", "H -2.742 -2.523 -1.230", "H -3.266 -0.667 -2.665", "H 1.630 -1.785 0.950", "H -0.316 -0.434 2.778", "H -1.241 -1.387 1.876", "H 1.158 1.022 2.760", "H -2.168 -3.222 0.926", "H -0.651 -2.856 0.743", "H 1.723 -0.909 2.282"], "intermediate 1": ["O -1.239 -2.031 -0.308", "Zr 0.392 -0.937 0.900", "O -0.373 0.677 -0.050", "Si -1.524 1.756 -0.431", "O 1.959 0.016 1.725", "Si 3.059 1.214 1.646", "O -0.860 -0.881 2.469", "Si -2.236 -0.525 3.260", "F 0.852 -0.287 -3.161", "F 1.029 -2.827 1.250", "O 1.618 -1.230 -0.997", "O -1.496 -1.286 -2.820", "O 1.493 2.181 -2.471", "H -1.246 -3.001 -0.291", "H -2.732 1.567 0.423", "H -1.953 1.625 -1.850", "H -1.039 3.148 -0.227", "H 4.429 0.666 1.451", "H 2.766 2.134 0.511", "H 3.058 2.014 2.901", "H -3.431 -0.890 2.452", "H -2.305 -1.271 4.547", "H -2.315 0.929 3.567", "H 1.654 2.121 -1.517", "H 1.321 -0.857 -1.903", "H 2.021 -2.096 -1.157", "H -2.152 -0.579 -2.908", "H -0.612 -0.853 -3.010", "H -1.372 -1.758 -1.269", "H 1.234 1.261 -2.734"], "saddle 2": ["O -0.613 0.065 -1.485", "Zr -0.565 -0.821 0.730", "O 1.386 -0.316 0.907", "Si 2.864 0.238 1.290", "O -0.301 -2.486 -0.371", "Si 0.281 -3.386 -1.596", "O -2.580 -0.532 0.610", "Si -3.910 0.393 0.464", "F -0.674 -2.020 2.329", "F -0.738 1.804 0.412", "O -0.743 0.774 2.697", "O 1.361 2.804 -0.774", "O 1.835 0.693 -2.454", "H 0.584 2.454 -0.256", "H 2.811 1.631 1.814", "H 3.493 -0.614 2.337", "H 3.760 0.233 0.101", "H -0.442 -3.101 -2.866", "H 0.128 -4.836 -1.296", "H 1.727 -3.114 -1.821", "H -5.136 -0.451 0.513", "H -3.925 1.135 -0.827", "H -4.007 1.392 1.565", "H -0.826 1.517 2.047", "H -0.842 0.986 -1.241", "H -1.597 0.719 3.152", "H 0.287 0.147 -1.897", "H 2.554 0.134 -2.122", "H 2.012 3.080 -0.112", "H 1.815 1.478 -1.850"], "intermediate 2": ["O 2.344 0.298 -0.003", "Zr 0.560 -0.559 1.161", "O 0.379 -1.854 -0.377", "Si -0.194 -2.733 -1.612", "O -0.623 0.899 0.223", "Si -1.367 2.266 0.708", "O -1.025 -1.245 2.212", "Si -2.595 -1.663 2.130", "F 1.048 0.951 2.498", "F 1.912 -1.699 2.153", "O 2.118 0.243 -2.668", "O -0.518 0.827 -2.481", "O 2.651 2.712 1.270", "H -0.597 0.794 -1.491", "H 0.740 -2.703 -2.772", "H -0.377 -4.157 -1.214", "H -1.512 -2.220 -2.080", "H -1.952 2.130 2.069", "H -0.427 3.422 0.733", "H -2.471 2.607 -0.230", "H -3.421 -0.556 1.575", "H -2.785 -2.854 1.255", "H -3.121 -1.996 3.482", "H 1.139 0.396 -2.716", "H 2.253 -0.654 -3.009", "H 2.303 0.272 -1.001", "H 2.583 1.219 0.260", "H 2.111 3.409 0.867", "H -1.189 0.214 -2.815", "H 2.033 2.235 1.869"], "saddle 3": ["O 0.181 2.409 -0.251", "Zr -0.888 0.839 0.674", "O 0.334 0.898 2.299", "Si 1.502 1.335 3.334", "O -1.891 -0.855 1.281", "Si -2.161 -2.449 1.184", "O 0.591 -0.558 -0.209", "Si 1.693 -1.478 0.599", "F -1.949 0.827 -1.100", "F -2.255 2.059 1.515", "O -1.858 -0.954 -3.043", "O 0.711 -0.452 -2.621", "O 0.803 2.148 -2.789", "H 0.928 2.792 0.231", "H 2.587 2.090 2.644", "H 0.961 2.209 4.413", "H 2.120 0.146 3.984", "H -3.588 -2.734 0.857", "H -1.857 -3.133 2.472", "H -1.328 -3.094 0.130", "H 2.249 -2.489 -0.338", "H 2.816 -0.652 1.113", "H 1.063 -2.180 1.743", "H -2.042 -0.276 -2.348", "H -2.249 -0.602 -3.858", "H -0.210 -0.701 -2.927", "H 0.796 0.544 -2.789", "H 0.663 -0.526 -1.453", "H 1.684 2.525 -2.935", "H 0.593 2.311 -1.814"], "intermediate 3": ["O -1.560 2.956 0.652", "Zr -0.522 1.292 0.205", "O 0.838 1.489 1.713", "Si 1.231 1.557 3.285", "O -1.636 -0.065 1.247", "Si -2.153 -1.582 1.486", "O 0.813 -0.550 -0.284", "Si 1.857 -1.333 0.753", "F -1.669 0.861 -1.459", "F 0.761 2.192 -1.143", "O -2.075 -1.452 -2.700", "O 0.683 -1.346 -2.708", "O 1.163 1.199 -3.594", "H -1.369 3.622 1.326", "H 1.159 2.955 3.794", "H 0.314 0.726 4.115", "H 2.618 1.063 3.512", "H -3.587 -1.728 1.105", "H -2.027 -1.972 2.918", "H -1.376 -2.567 0.682", "H 2.187 -2.646 0.147", "H 3.099 -0.550 0.939", "H 1.190 -1.535 2.057", "H -2.392 -2.108 -2.061", "H -2.035 -0.603 -2.198", "H -0.288 -1.491 -2.816", "H 0.868 -0.481 -3.152", "H 0.763 -0.894 -1.255", "H 2.078 1.370 -3.862", "H 1.067 1.624 -2.708"], "saddle 4": ["O -2.087 -1.034 0.001", "Zr -0.528 -0.189 -1.048", "O 1.410 0.311 -0.792", "Si 2.990 -0.014 -1.003", "O -1.061 0.205 -2.907", "Si -1.203 0.232 -4.532", "O 0.385 -0.472 2.106", "Si 1.474 0.686 2.556", "F 0.070 -2.101 -1.437", "F -1.132 1.588 -0.257", "O -2.126 2.515 2.059", "O 0.888 -3.005 1.065", "O -2.210 -0.236 2.569", "H 0.644 -2.843 0.133", "H 3.308 -0.189 -2.448", "H 3.826 1.102 -0.485", "H 3.394 -1.259 -0.296", "H -2.619 0.469 -4.921", "H -0.764 -1.062 -5.118", "H -0.369 1.319 -5.109", "H 1.180 2.002 1.937", "H 1.468 0.858 4.033", "H 2.808 0.213 2.126", "H -1.720 2.269 1.197", "H -1.411 2.933 2.561", "H -2.183 -1.997 0.003", "H -0.576 -0.380 2.378", "H -2.291 0.744 2.519", "H 0.739 -2.130 1.486", "H -2.307 -0.535 1.624"], "the products' complex": ["O 0.118 -0.958 -3.204", "Zr -0.849 -0.321 -1.549", "O 0.055 1.468 -1.292", "Si 0.277 3.040 -0.961", "O 0.476 -1.336 -0.264", "Si 0.679 -2.896 0.177", "O 1.733 0.313 1.333", "Si 3.190 0.942 0.874", "F -2.375 0.456 -2.628", "F -2.042 -2.008 -1.335", "O -2.024 0.295 0.346", "O -3.399 -2.006 0.952", "O -0.570 1.357 2.334", "H -4.356 -1.962 0.806", "H 1.042 3.707 -2.051", "H -1.025 3.750 -0.816", "H 1.036 3.236 0.303", "H -0.401 -3.359 1.088", "H 0.704 -3.798 -1.006", "H 1.974 -3.045 0.895", "H 4.270 -0.071 1.014", "H 3.165 1.400 -0.538", "H 3.473 2.084 1.773", "H -2.585 -0.417 0.736", "H 1.262 -0.310 0.697", "H -1.521 0.718 1.096", "H 0.927 -1.487 -3.228", "H -0.557 2.326 2.343", "H -3.010 -2.202 0.069", "H 0.332 1.084 2.036"], "saddle 5": ["O 0.698 -2.431 1.355", "Zr -0.561 -1.202 -0.301", "O -1.919 -0.804 -1.738", "Si -2.571 0.219 -2.824", "O 1.111 -1.022 -1.397", "Si 2.479 -0.850 -2.258", "O 1.001 0.114 1.472", "Si 2.513 0.695 1.426", "F -0.908 -3.124 -0.735", "F -1.851 -1.186 1.270", "O -1.049 0.666 3.135", "O -2.580 2.180 1.378", "O -0.662 1.142 -0.229", "H -2.497 3.139 1.492", "H -3.493 -0.513 -3.734", "H -3.351 1.297 -2.157", "H -1.520 0.864 -3.660", "H 3.514 -1.824 -1.817", "H 2.219 -1.080 -3.706", "H 3.040 0.520 -2.106", "H 2.980 1.133 2.776", "H 3.494 -0.320 0.938", "H 2.633 1.880 0.525", "H -0.202 0.577 2.621", "H -1.553 -0.088 2.775", "H 1.073 -1.585 1.718", "H 0.035 1.209 0.467", "H -1.462 1.546 0.197", "H 1.446 -2.936 1.000", "H -2.059 1.782 2.119"]}, "notes_on_the_results": {"doubts": ["Another path's highest level is nearly as low, and its barrier differs by over 10 kJ/mol. Which of the two is taken is uncertain."]}, "run_times": ["search by a learned potential (OrbMol-v2) plus a model of solvation (30 atoms): 667 s on 32 vCPUs (Intel Xeon).", "convergence of saddles, with the descents to their ends, by B3LYP-D4 in C-PCM water, in PySCF, 13 runs (30 atoms): 745 to 3,642 s each on 16 vCPUs (AMD EPYC, Intel Xeon).", "relaxation of the lowest candidates by B3LYP-D4 in C-PCM water, in PySCF, 6 runs (30 atoms): 122 to 1,013 s each on 16 vCPUs (AMD EPYC).", "search by a learned potential (OrbMol-v2) plus a model of solvation, 6 runs (12 to 30 atoms): 101 to 3,210 s each on 16 vCPUs (AMD EPYC).", "vibrations by B3LYP-D4 in C-PCM water, in PySCF, 10 runs (30 atoms): 788 to 1,909 s each on 32 vCPUs (AMD EPYC, Intel Xeon).", "def2-TZVPD single points in PySCF, in four functionals in SMD water, and in ωB97M-V also in C-PCM and a vacuum, 14 runs (30 atoms): 627 to 1,278 s each on 8 vCPUs (AMD EPYC, Intel Xeon).", "relaxation of the lowest candidates by B3LYP-D4 in C-PCM water, in PySCF, 2 runs (14 to 18 atoms): 261 to 370 s each on 8 vCPUs (AMD EPYC, Intel Xeon).", "vibrations by B3LYP-D4 in C-PCM water, in PySCF, 2 runs (14 to 18 atoms): 184 to 280 s each on 16 vCPUs (AMD EPYC).", "relaxation of the lowest candidates by B3LYP-D4 in C-PCM water, in PySCF, 6 runs (2 to 12 atoms): 12 to 130 s each on 4 vCPUs (AMD EPYC, Intel Xeon).", "vibrations by B3LYP-D4 in C-PCM water, in PySCF, 5 runs (2 to 12 atoms): 7 to 189 s each on 4 vCPUs (AMD EPYC, Intel Xeon).", "def2-TZVPD single points in PySCF, in four functionals in SMD water, and in ωB97M-V also in C-PCM and a vacuum, 6 runs (2 to 18 atoms): 11 to 545 s each on 4 vCPUs (AMD EPYC, Intel Xeon).", "search by a learned potential (OrbMol-v2) plus a model of solvation, 2 runs (2 to 6 atoms): 11 to 18 s each on 4 vCPUs (AMD EPYC)."]}